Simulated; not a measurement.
{"formula": "GaNb(PO4)2(SO4)", "space_group": "Cc", "property": "infrared spectrum", "method": {"name": "r²SCAN, from the harmonic vibrations at Γ and the Born charges", "program": "dft", "known_error": "In our tests of r²SCAN on 200 measured infrared and Raman lines of 41 crystals, half of the frequencies were within 1.6% and nine in ten within 7%, soft ones worst, but no intensity was compared with a measurement."}, "notes": ["By symmetry, the optical modes are 49A′ + 50A″, seen in both Raman and infrared spectra.", "Only a few kinds of bond are examined in naming a mode's motion, so it may also stretch others.", "The lines are at their harmonic, transverse frequencies, and a negative one is imaginary. Stability away from Γ wasn't calculated. Intensities are areas, averaged over directions and for a mole of the formula as it's written. A relative one has the largest as 100. Brackets give the direction of the field that is absorbed. Only the main shares of the kinetic energy are given.", "The remaining notes are on the crystal's structure and ground state.", "In a wide-gap oxide of Ti, V, Nb, Ta, Mo or W, the gap in r²SCAN is typically 0 to 15% below the measured edge of absorption, by our tests."], "caution": "Some of these results are doubtful; see the notes after them.", "structure": {"cell": {"a": 14.793, "b": 8.553, "c": 8.835, "beta": 124.46}, "sites": [["Ga", "4a", -0.0067, 0.2482, -0.0013], ["Nb", "4a", 0.2157, 0.2589, 0.644], ["P", "4a", 0.0944, 0.4709, 0.8119], ["P", "4a", 0.4637, 0.4081, 0.8041], ["S", "4a", 0.2527, 0.1081, 0.3243], ["O", "4a", 0.0393, 0.3662, 0.8701], ["O", "4a", 0.0178, 0.4278, 0.1504], ["O", "4a", 0.0705, 0.1703, 0.4668], ["O", "4a", 0.1493, 0.1725, 0.1762], ["O", "4a", 0.1833, 0.427, 0.4768], ["O", "4a", 0.1658, 0.3689, 0.7686], ["O", "4a", 0.2692, 0.1291, 0.5046], ["O", "4a", 0.2532, 0.0656, 0.8017], ["O", "4a", 0.3413, 0.1763, 0.32], ["O", "4a", 0.3668, 0.3268, 0.7998], ["O", "4a", 0.4642, 0.4202, 0.3368], ["O", "4a", 0.4488, 0.3765, 0.6237]], "relaxed_in": "r²SCAN", "starting_structure": "a calculated one from the Materials Project"}, "values": {"infrared_active_lines": 99, "strongest_line_cm-1": null, "as_calculated_for_the_unstable_structure": {"strongest_line_cm-1": 838, "its_intensity_km_per_mol": 2953, "total_intensity_km_per_mol": 21121, "highest_polar_longitudinal_frequency_cm-1": 1347, "lines": [{"frequency_cm-1": -33, "symmetry": "A″ (∥ b)", "relative_intensity": 0, "raman_active": true, "kinetic_energy": "O 97%"}, {"frequency_cm-1": 58, "symmetry": "A″ (∥ b)", "relative_intensity": 0, "raman_active": true, "kinetic_energy": "O 94%", "motion": "turns PO₄ groups"}, {"frequency_cm-1": 66, "symmetry": "A′ (⊥ b)", "relative_intensity": 0, "raman_active": true, "kinetic_energy": "O 84%"}, {"frequency_cm-1": 103, "symmetry": "A″ (∥ b)", "relative_intensity": 0, "raman_active": true, "kinetic_energy": "O 85%"}, {"frequency_cm-1": 103, "symmetry": "A′ (⊥ b)", "relative_intensity": 0, "raman_active": true, "kinetic_energy": "O 89%", "motion": "turns SO₄ groups"}, {"frequency_cm-1": 119, "symmetry": "A′ (⊥ b)", "relative_intensity": 0, "raman_active": true, "kinetic_energy": "O 65%, Ga 20%"}, {"frequency_cm-1": 124, "symmetry": "A′ (⊥ b)", "relative_intensity": 0, "raman_active": true, "kinetic_energy": "O 84%"}, {"frequency_cm-1": 133, "symmetry": "A″ (∥ b)", "relative_intensity": 0, "raman_active": true, "kinetic_energy": "O 74%"}, {"frequency_cm-1": 136, "symmetry": "A′ (⊥ b)", "relative_intensity": 0, "raman_active": true, "kinetic_energy": "O 78%"}, {"frequency_cm-1": 139, "symmetry": "A″ (∥ b)", "relative_intensity": 0, "raman_active": true, "kinetic_energy": "O 60%, P 22%", "motion": "shifts PO₄ groups"}, {"frequency_cm-1": 141, "symmetry": "A′ (⊥ b)", "relative_intensity": 0, "raman_active": true, "kinetic_energy": "O 56%, Ga 18%"}, {"frequency_cm-1": 153, "symmetry": "A″ (∥ b)", "relative_intensity": 0, "raman_active": true, "kinetic_energy": "O 46%, Ga 36%"}, {"frequency_cm-1": 156, "symmetry": "A′ (⊥ b)", "relative_intensity": 1, "raman_active": true, "kinetic_energy": "O 49%, Nb 21%"}, {"frequency_cm-1": 156, "symmetry": "A″ (∥ b)", "relative_intensity": 0, "raman_active": true, "kinetic_energy": "O 53%, Nb 19%"}, {"frequency_cm-1": 168, "symmetry": "A′ (⊥ b)", "relative_intensity": 1, "raman_active": true, "kinetic_energy": "O 42%, Nb 31%, P 18%"}, {"frequency_cm-1": 168, "symmetry": "A″ (∥ b)", "relative_intensity": 1, "raman_active": true, "kinetic_energy": "Nb 40%, O 39%"}, {"frequency_cm-1": 177, "symmetry": "A′ (⊥ b)", "relative_intensity": 0, "raman_active": true, "kinetic_energy": "O 74%, P 15%"}, {"frequency_cm-1": 178, "symmetry": "A″ (∥ b)", "relative_intensity": 0, "raman_active": true, "kinetic_energy": "O 65%, Ga 23%"}, {"frequency_cm-1": 183, "symmetry": "A′ (⊥ b)", "relative_intensity": 0, "raman_active": true, "kinetic_energy": "O 55%, Ga 22%, P 15%"}, {"frequency_cm-1": 189, "symmetry": "A″ (∥ b)", "relative_intensity": 1, "raman_active": true, "kinetic_energy": "O 59%, Ga 25%"}, {"frequency_cm-1": 194, "symmetry": "A′ (⊥ b)", "relative_intensity": 2, "raman_active": true, "kinetic_energy": "O 77%"}, {"frequency_cm-1": 206, "symmetry": "A″ (∥ b)", "relative_intensity": 0, "raman_active": true, "kinetic_energy": "O 75%"}, {"frequency_cm-1": 210, "symmetry": "A″ (∥ b)", "relative_intensity": 0, "raman_active": true, "kinetic_energy": "O 75%"}, {"frequency_cm-1": 218, "symmetry": "A′ (⊥ b)", "relative_intensity": 3, "raman_active": true, "kinetic_energy": "O 83%", "motion": "turns PO₄ groups"}, {"frequency_cm-1": 234, "symmetry": "A″ (∥ b)", "relative_intensity": 0, "raman_active": true, "kinetic_energy": "O 72%, Ga 20%"}, {"frequency_cm-1": 234, "symmetry": "A′ (⊥ b)", "relative_intensity": 13, "raman_active": true, "kinetic_energy": "O 70%"}, {"frequency_cm-1": 237, "symmetry": "A″ (∥ b)", "relative_intensity": 0, "raman_active": true, "kinetic_energy": "O 83%", "motion": "turns PO₄ groups"}, {"frequency_cm-1": 244, "symmetry": "A′ (⊥ b)", "relative_intensity": 8, "raman_active": true, "kinetic_energy": "Ga 52%, O 42%"}, {"frequency_cm-1": 245, "symmetry": "A″ (∥ b)", "relative_intensity": 8, "raman_active": true, "kinetic_energy": "O 62%, Ga 29%"}, {"frequency_cm-1": 248, "symmetry": "A″ (∥ b)", "relative_intensity": 0, "raman_active": true, "kinetic_energy": "O 66%, Ga 22%"}, {"frequency_cm-1": 253, "symmetry": "A′ (⊥ b)", "relative_intensity": 0, "raman_active": true, "kinetic_energy": "O 78%"}, {"frequency_cm-1": 255, "symmetry": "A′ (⊥ b)", "relative_intensity": 15, "raman_active": true, "kinetic_energy": "O 76%"}, {"frequency_cm-1": 271, "symmetry": "A′ (⊥ b)", "relative_intensity": 5, "raman_active": true, "kinetic_energy": "O 80%"}, {"frequency_cm-1": 272, "symmetry": "A″ (∥ b)", "relative_intensity": 0, "raman_active": true, "kinetic_energy": "O 60%, Nb 27%"}, {"frequency_cm-1": 282, "symmetry": "A′ (⊥ b)", "relative_intensity": 6, "raman_active": true, "kinetic_energy": "O 66%, Nb 20%"}, {"frequency_cm-1": 283, "symmetry": "A″ (∥ b)", "relative_intensity": 16, "raman_active": true, "kinetic_energy": "O 77%"}, {"frequency_cm-1": 306, "symmetry": "A″ (∥ b)", "relative_intensity": 2, "raman_active": true, "kinetic_energy": "O 48%, Nb 40%"}, {"frequency_cm-1": 308, "symmetry": "A′ (⊥ b)", "relative_intensity": 0, "raman_active": true, "kinetic_energy": "O 66%, Nb 22%"}, {"frequency_cm-1": 311, "symmetry": "A″ (∥ b)", "relative_intensity": 2, "raman_active": true, "kinetic_energy": "O 68%, Nb 21%"}, {"frequency_cm-1": 323, "symmetry": "A′ (⊥ b)", "relative_intensity": 15, "raman_active": true, "kinetic_energy": "O 82%"}, {"frequency_cm-1": 330, "symmetry": "A″ (∥ b)", "relative_intensity": 17, "raman_active": true, "kinetic_energy": "O 76%"}, {"frequency_cm-1": 332, "symmetry": "A′ (⊥ b)", "relative_intensity": 36, "raman_active": true, "kinetic_energy": "O 71%, Nb 26%"}, {"frequency_cm-1": 357, "symmetry": "A′ (⊥ b)", "relative_intensity": 13, "raman_active": true, "kinetic_energy": "O 74%, Ga 20%"}, {"frequency_cm-1": 361, "symmetry": "A″ (∥ b)", "relative_intensity": 1, "raman_active": true, "kinetic_energy": "O 88%", "motion": "bends PO₄ groups"}, {"frequency_cm-1": 371, "symmetry": "A″ (∥ b)", "relative_intensity": 0, "raman_active": true, "kinetic_energy": "O 74%, Ga 16%"}, {"frequency_cm-1": 375, "symmetry": "A″ (∥ b)", "relative_intensity": 6, "raman_active": true, "kinetic_energy": "O 90%"}, {"frequency_cm-1": 400, "symmetry": "A′ (⊥ b)", "relative_intensity": 3, "raman_active": true, "kinetic_energy": "O 94%", "motion": "bends PO₄ groups"}, {"frequency_cm-1": 412, "symmetry": "A″ (∥ b)", "relative_intensity": 5, "raman_active": true, "kinetic_energy": "O 92%", "motion": "bends PO₄ groups"}, {"frequency_cm-1": 415, "symmetry": "A′ (⊥ b)", "relative_intensity": 0, "raman_active": true, "kinetic_energy": "O 94%", "motion": "bends PO₄ groups"}, {"frequency_cm-1": 417, "symmetry": "A′ (⊥ b)", "relative_intensity": 0, "raman_active": true, "kinetic_energy": "O 96%", "motion": "bends PO₄ groups"}, {"frequency_cm-1": 429, "symmetry": "A′ (⊥ b)", "relative_intensity": 0, "raman_active": true, "kinetic_energy": "O 94%", "motion": "bends PO₄ groups"}, {"frequency_cm-1": 435, "symmetry": "A″ (∥ b)", "relative_intensity": 0, "raman_active": true, "kinetic_energy": "O 92%"}, {"frequency_cm-1": 440, "symmetry": "A″ (∥ b)", "relative_intensity": 0, "raman_active": true, "kinetic_energy": "O 92%"}, {"frequency_cm-1": 447, "symmetry": "A′ (⊥ b)", "relative_intensity": 1, "raman_active": true, "kinetic_energy": "O 95%"}, {"frequency_cm-1": 450, "symmetry": "A″ (∥ b)", "relative_intensity": 0, "raman_active": true, "kinetic_energy": "O 91%", "motion": "bends PO₄ groups"}, {"frequency_cm-1": 456, "symmetry": "A′ (⊥ b)", "relative_intensity": 0, "raman_active": true, "kinetic_energy": "O 97%", "motion": "bends SO₄ groups"}, {"frequency_cm-1": 462, "symmetry": "A″ (∥ b)", "relative_intensity": 0, "raman_active": true, "kinetic_energy": "O 96%", "motion": "bends SO₄ groups"}, {"frequency_cm-1": 518, "symmetry": "A′ (⊥ b)", "relative_intensity": 0, "raman_active": true, "kinetic_energy": "O 66%, P 32%", "motion": "bends PO₄ groups"}, {"frequency_cm-1": 541, "symmetry": "A″ (∥ b)", "relative_intensity": 0, "raman_active": true, "kinetic_energy": "O 64%, P 33%", "motion": "bends PO₄ groups"}, {"frequency_cm-1": 548, "symmetry": "A′ (⊥ b)", "relative_intensity": 0, "raman_active": true, "kinetic_energy": "O 56%, P 37%", "motion": "bends PO₄ groups"}, {"frequency_cm-1": 554, "symmetry": "A″ (∥ b)", "relative_intensity": 1, "raman_active": true, "kinetic_energy": "O 63%, P 30%", "motion": "bends PO₄ groups"}, {"frequency_cm-1": 572, "symmetry": "A″ (∥ b)", "relative_intensity": 0, "raman_active": true, "kinetic_energy": "P 48%, O 46%", "motion": "bends PO₄ groups"}, {"frequency_cm-1": 580, "symmetry": "A′ (⊥ b)", "relative_intensity": 1, "raman_active": true, "kinetic_energy": "O 59%, S 23%", "motion": "bends SO₄ groups"}, {"frequency_cm-1": 582, "symmetry": "A″ (∥ b)", "relative_intensity": 0, "raman_active": true, "kinetic_energy": "O 66%, S 23%", "motion": "bends SO₄ groups"}, {"frequency_cm-1": 585, "symmetry": "A′ (⊥ b)", "relative_intensity": 1, "raman_active": true, "kinetic_energy": "O 47%, P 32%, S 16%"}, {"frequency_cm-1": 597, "symmetry": "A″ (∥ b)", "relative_intensity": 0, "raman_active": true, "kinetic_energy": "P 45%, O 45%", "motion": "bends PO₄ groups"}, {"frequency_cm-1": 612, "symmetry": "A′ (⊥ b)", "relative_intensity": 3, "raman_active": true, "kinetic_energy": "O 57%, P 21%, S 16%"}, {"frequency_cm-1": 614, "symmetry": "A″ (∥ b)", "relative_intensity": 0, "raman_active": true, "kinetic_energy": "O 57%, S 23%", "motion": "bends SO₄ groups"}, {"frequency_cm-1": 614, "symmetry": "A′ (⊥ b)", "relative_intensity": 0, "raman_active": true, "kinetic_energy": "O 49%, P 36%", "motion": "bends PO₄ groups"}, {"frequency_cm-1": 622, "symmetry": "A′ (⊥ b)", "relative_intensity": 7, "raman_active": true, "kinetic_energy": "O 57%, P 34%", "motion": "bends PO₄ groups"}, {"frequency_cm-1": 630, "symmetry": "A″ (∥ b)", "relative_intensity": 0, "raman_active": true, "kinetic_energy": "O 56%, P 36%", "motion": "bends PO₄ groups"}, {"frequency_cm-1": 643, "symmetry": "A′ (⊥ b)", "relative_intensity": 2, "raman_active": true, "kinetic_energy": "O 61%, P 27%", "motion": "bends PO₄ groups"}, {"frequency_cm-1": 661, "symmetry": "A″ (∥ b)", "relative_intensity": 0, "raman_active": true, "kinetic_energy": "O 61%, P 29%", "motion": "bends PO₄ groups"}, {"frequency_cm-1": 671, "symmetry": "A′ (⊥ b)", "relative_intensity": 3, "raman_active": true, "kinetic_energy": "O 68%, S 23%", "motion": "bends SO₄ groups"}, {"frequency_cm-1": 676, "symmetry": "A″ (∥ b)", "relative_intensity": 0, "raman_active": true, "kinetic_energy": "O 70%, S 23%", "motion": "bends SO₄ groups"}, {"frequency_cm-1": 838, "symmetry": "A′ (⊥ b)", "relative_intensity": 100, "raman_active": true, "kinetic_energy": "O 67%, P 32%", "motion": "stretches P–O antisymmetrically"}, {"frequency_cm-1": 860, "symmetry": "A′ (⊥ b)", "relative_intensity": 66, "raman_active": true, "kinetic_energy": "O 79%, P 21%", "motion": "stretches P–O antisymmetrically"}, {"frequency_cm-1": 864, "symmetry": "A″ (∥ b)", "relative_intensity": 25, "raman_active": true, "kinetic_energy": "O 78%, P 22%", "motion": "stretches P–O antisymmetrically"}, {"frequency_cm-1": 934, "symmetry": "A″ (∥ b)", "relative_intensity": 93, "raman_active": true, "kinetic_energy": "O 67%, S 20%"}, {"frequency_cm-1": 961, "symmetry": "A″ (∥ b)", "relative_intensity": 2, "raman_active": true, "kinetic_energy": "O 78%, P 19%", "motion": "stretches P–O"}, {"frequency_cm-1": 975, "symmetry": "A′ (⊥ b)", "relative_intensity": 25, "raman_active": true, "kinetic_energy": "O 67%, S 30%", "motion": "stretches S–O antisymmetrically"}, {"frequency_cm-1": 1003, "symmetry": "A′ (⊥ b)", "relative_intensity": 8, "raman_active": true, "kinetic_energy": "O 81%, P 16%", "motion": "stretches P–O"}, {"frequency_cm-1": 1005, "symmetry": "A″ (∥ b)", "relative_intensity": 0, "raman_active": true, "kinetic_energy": "O 81%, P 18%", "motion": "stretches P–O"}, {"frequency_cm-1": 1037, "symmetry": "A′ (⊥ b)", "relative_intensity": 25, "raman_active": true, "kinetic_energy": "O 79%, S 16%", "motion": "stretches S–O"}, {"frequency_cm-1": 1061, "symmetry": "A″ (∥ b)", "relative_intensity": 0, "raman_active": true, "kinetic_energy": "O 90%", "motion": "stretches S–O"}, {"frequency_cm-1": 1101, "symmetry": "A′ (⊥ b)", "relative_intensity": 3, "raman_active": true, "kinetic_energy": "O 97%", "motion": "stretches Nb–O"}, {"frequency_cm-1": 1117, "symmetry": "A″ (∥ b)", "relative_intensity": 1, "raman_active": true, "kinetic_energy": "O 85%", "motion": "stretches P–O"}, {"frequency_cm-1": 1124, "symmetry": "A′ (⊥ b)", "relative_intensity": 2, "raman_active": true, "kinetic_energy": "O 79%, P 17%", "motion": "stretches P–O"}, {"frequency_cm-1": 1144, "symmetry": "A″ (∥ b)", "relative_intensity": 3, "raman_active": true, "kinetic_energy": "O 83%, P 15%", "motion": "stretches P–O"}, {"frequency_cm-1": 1147, "symmetry": "A′ (⊥ b)", "relative_intensity": 11, "raman_active": true, "kinetic_energy": "O 75%, P 16%", "motion": "stretches P–O"}, {"frequency_cm-1": 1163, "symmetry": "A″ (∥ b)", "relative_intensity": 16, "raman_active": true, "kinetic_energy": "O 69%, S 23%", "motion": "stretches S–O antisymmetrically"}, {"frequency_cm-1": 1172, "symmetry": "A′ (⊥ b)", "relative_intensity": 7, "raman_active": true, "kinetic_energy": "O 65%, P 34%", "motion": "stretches P–O antisymmetrically"}, {"frequency_cm-1": 1190, "symmetry": "A″ (∥ b)", "relative_intensity": 1, "raman_active": true, "kinetic_energy": "O 64%, S 24%", "motion": "stretches S–O antisymmetrically"}, {"frequency_cm-1": 1201, "symmetry": "A″ (∥ b)", "relative_intensity": 4, "raman_active": true, "kinetic_energy": "O 64%, S 18%, P 18%"}, {"frequency_cm-1": 1218, "symmetry": "A′ (⊥ b)", "relative_intensity": 42, "raman_active": true, "kinetic_energy": "O 62%, P 27%", "motion": "stretches P–O antisymmetrically"}, {"frequency_cm-1": 1230, "symmetry": "A″ (∥ b)", "relative_intensity": 28, "raman_active": true, "kinetic_energy": "O 61%, P 28%", "motion": "stretches P–O antisymmetrically"}, {"frequency_cm-1": 1247, "symmetry": "A′ (⊥ b)", "relative_intensity": 24, "raman_active": true, "kinetic_energy": "O 60%, S 34%", "motion": "stretches S–O antisymmetrically"}, {"frequency_cm-1": 1267, "symmetry": "A′ (⊥ b)", "relative_intensity": 13, "raman_active": true, "kinetic_energy": "O 68%, P 17%, S 15%", "motion": "stretches P–O antisymmetrically"}, {"frequency_cm-1": 1346, "symmetry": "A″ (∥ b)", "relative_intensity": 0, "raman_active": true, "kinetic_energy": "O 62%, P 23%", "motion": "stretches P–O antisymmetrically"}]}}, "ground_state": {"method": "r²SCAN", "program": "dft", "energy_above_hull_meV_per_atom": 23, "magnetic_order": "none"}, "notes_on_the_results": {"notes": ["The second strongest line, at 934 cm⁻¹, is 93% as strong as the strongest, so a small error could make them change places. No line or strength counts as a value, since the structure is unstable.", "The Born charges, as means over directions and each element's atoms, are 3.77 for Ga, 6.79 for Nb, 4.37 for P, 4.36 for S and −1.97 for O. A line's dipole needn't follow from the mean Born charges, since their principal values run from 3.23 to 6.01 for P, from 3.27 to 5.84 for S and from −5.34 to −0.84 for O.", "An imaginary frequency means that in r²SCAN the crystal would distort along that vibration. Moving the atoms along the vibration at 33i cm⁻¹ would lower the space group to P1."]}, "run_times": {"this_property": ["r²SCAN DFPT Γ-point phonons, permittivity and Born charges with their ground state (34 atoms, 24 k-points, further k-points of its own for the field's response): 2.0 min on 16 vCPUs (AMD EPYC)."]}}